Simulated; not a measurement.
{"formula": "La6TeO12", "space_group": "R-3", "property": "band gap under pressure", "method": {"name": "r²SCAN, from cells of slightly less and more volume with the shape and atoms relaxed, at 0 K", "program": "dft", "known_error": "In our tests of r²SCAN on nine mostly stiff crystals without moments, the gap's dE/d ln V was on average 1.0 eV from the measured one and its dE/dP 7 meV per GPa, though a soft crystal's error per GPa can be many times that."}, "notes": ["The slopes leave out spin–orbit coupling, which can change them.", "The remaining notes are on the crystal's structure and ground state.", "The gap in r²SCAN is typically 20 to 30% too narrow, by our tests."], "structure": {"cell": {"a": 10.354, "c": 9.928}, "sites": [["La", "18f", 0.0462, 0.2537, 0.649], ["Te", "3a", 0, 0, 0], ["O", "18f", 0.0364, 0.2278, 0.4049], ["O", "18f", 0.0415, 0.176, 0.8932]], "relaxed_in": "r²SCAN", "starting_structure": "a calculated one from the Open Quantum Materials Database"}, "values": {"gap_slope_with_pressure_meV_per_GPa": 21.9, "gap_slope_with_log_volume_eV": -2.83, "least_direct_gap_slope_with_log_volume_eV": -2.6, "hydrostatic_bulk_modulus_GPa": 130}, "ground_state": {"method": "r²SCAN", "program": "dft", "energy_above_hull_meV_per_atom": 0, "band_gap_eV": 3.57, "band_gap_with_spin_orbit_eV": 3.57, "magnetic_order": "none"}, "notes_on_the_results": {"notes": ["With 2% less and more volume (steps of 0.02 in ln V), and the shape and atoms relaxed, the pressure changes by +2.71 and −2.48 GPa, which is a bulk modulus of 130 GPa. Each 1% of volume changes a by 0.33% and c by 0.33%.", "The r²SCAN gap changes by +57 meV when squeezed and by −56 meV when stretched, so dE/d ln V is −2.83 eV and dE/dP is 21.9 meV per GPa.", "The least direct gap changes by +53 meV when squeezed and by −51 meV when stretched, so its dE/d ln V is −2.60 eV and its dE/dP is 20.0 meV per GPa."]}, "run_times": {"this_property": ["r²SCAN relaxation in a fixed cell, 5 runs (19 atoms, 162 k-points): from 11 s (1 step) to 22 s (5 steps) on 16 vCPUs (AMD EPYC), summing to 83 s.", "r²SCAN single point with band energies, 3 runs (19 atoms, 54 k-points, bands at 41 k-points): 9 to 15 s each on 16 vCPUs (AMD EPYC), summing to 35 s.", "Together these used 31 vCPU-minutes."]}}